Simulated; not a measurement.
{"film": "amorphous In–Zn oxide (In:Zn = 1:2)", "defect": "an oxygen vacancy", "method": "Plane-wave PAW DFT in VASP 6.6.1, with the potentials In_d, Ga_d_GW, Zn, O and H, at 450 eV, in a periodic amorphous cell of about 72 metal atoms, made self-consistent at the one k-point (¼, ¼, ¼). Each run begins with a rough one in PBEsol, which in a charged cell gives a BRMIX warning, as it starts from neutral atoms. Every run is a single point at a structure that r²SCAN relaxed in our DFT code, in a cell that a learned potential had quenched. A defect's structure is a minimum from a search about one site. It needn't be the lowest there, nor its charge the stable one. The cell has one defect for about 100 O, and a uniform background cancels any charge. Its O are matched to the perfect film's by the least movement, which also names any vacant site, and a distance from the defect is from the nearest of that site and its H. The O K edge is the absorption of X-rays by one O's 1s electron, in the dipole approximation, as the mean of three polarisations. The cell is made self-consistent, without spin, with a whole 1s electron or half of one taken from that O and from the cell, in the meta-GGA r²SCAN or LAK. With that density held, the empty levels are found at four special k-points. A line's energy is its level, plus the cost in total energy of the whole hole in the same functional, plus one constant for each method, which puts crystalline ZnO's highest peak at 537.6 eV, the median of seven published spectra, which span 1.1 eV. Lines are Gaussians, 1 eV wide at half height, and there are no vibrations or excitations of a second electron. Everything is for 528 to 548 eV. The edge is where the cross-section first reaches 0.25 Mb, the mean energy is weighted by it, and a peak is a maximum that stands out by 3% of the highest. An initial-state shift is the depth of r²SCAN's 1s level with no hole, less the mean in the perfect cell. For that, the levels of the half of the atoms that lie furthest from the defect are aligned with the perfect cell's. The O is the hydroxyl's, or at a vacancy the one within 4 Å whose level the vacancy changes most, up or down. It's compared with the O at the same site of the perfect film. A film's spectrum would be the mean over all its O. In, Ga and Zn count as bonded to O within 2.65, 2.35 and 2.5 Å, and to H within 2.45, 2.2 and 2.25, and H to O within 1.3.", "film's_making": "The film is modelled by 7 cubic, periodic and stoichiometric cells of 156 atoms, with no surface and no hydrogen of their own. A learned potential cooled each from a melt, at 10 K/ps from 1,900 to 700 K, at no pressure. 1 more of this film's cells was dropped for beginning to crystallise. r²SCAN relaxed the cells to zero pressure, though a cube keeps a shear stress of about 1 GPa, and aged them: it put a vacancy (neutral, and +2) or a proton at each O, or a hydride beside each metal atom, relaxed, undid that and relaxed again, and kept any form that was over 0.04 eV lower with no O–O or metal–metal bond. A wider search can still find lower ones. A sputtered or ALD film isn't made so, and its structure may differ.", "known_errors": "At three sites in r²SCAN with a whole hole, a 3×3×3 mesh in place of the four k-points changed the cross-section by 1% on average, and moved the edge and peaks by at most 0.1 eV, though a faint peak can come or go. No larger cell was tried, and no second code has repeated a spectrum.", "lab_check": "Six measured peaks of crystalline β-Ga₂O₃, In₂O₃ and Mg(OH)₂ were compared with our nearest ones. On the scale that we had fixed beforehand, from the highest peaks of ZnO and MgO, r²SCAN's with a whole hole were 1.0 eV off on average, or 30% of the peaks' spacing, which misses our bar of 15%. That matched different peaks of MgO, so after seeing the spectra we set the scale here on ZnO alone. On it the miss is 0.5 eV (15%) with a whole hole in either functional, which is no fresh test. Half a hole does as well on the oxides, but gives no separate first peak in the hydroxide. The heights weren't checked, and we found no measured spectrum of a film like these or of a defect.", "series": "O K edges: oxygen vacancies in amorphous In–Zn oxide (In:Zn = 1:2)", "cell": {"name": "cell 7, site 103", "atoms_with_no_defect": "In24 Zn48 O84", "side_Å": 12.44, "film's_density_g/cm³": 6.17}, "charge": "0", "metals_about_the_vacant_site_in_the_perfect_film": "In3Zn2", "atoms_within_4_Å_of_the_defect_or_described_below,_by_their_numbers_in_this_cell,_xyz_in_Å": "the vacant site: 0.00 0.00 0.00; Zn 50: 1.31 -0.88 0.30; In 17: 0.15 0.23 -1.93; In 13: 0.18 2.27 0.71; Zn 39: -0.33 -0.72 2.29; In 10: -2.70 -0.28 -0.08; O 118: 0.28 1.15 2.48; O 133: 0.42 -2.31 1.53; O 109: 0.36 2.46 -1.39; O 142: -2.07 0.19 -1.96; O 87: -2.01 1.98 0.58; O 136: -2.27 -0.63 1.99; O 134: 2.35 2.13 0.38; O 126: -2.12 -2.36 -0.61; O 143: 2.76 -0.45 1.65; O 135: 2.60 -2.00 -0.57; O 74: -0.19 -1.51 -3.15; Zn 42: 2.43 1.92 -1.69; Zn 71: -1.02 -3.33 0.74; O 154: 2.24 0.24 -2.84; Zn 52: 2.20 0.96 2.85; Zn 51: -2.66 1.35 2.32", "about_this_form": ["In r²SCAN this form's highest filled level lies 0.3 to 0.7 eV under the conduction edge. ", "The film doesn't go back once this defect is undone, so its changes include a lasting rearrangement."], "O": "atom 143", "is": "the most changed O within 4 Å", "neighbours_(and_how_many_O_each_metal_has)": "Zn at 1.94 Å (4 O), Zn at 2.03 Å (3 O), In at 2.11 Å (5 O), Zn at 2.22 Å (5 O)", "from_the_defect_Å": 3.25, "in_the_perfect_film": "Zn at 2.01 Å (5 O), Zn at 2.03 Å (4 O), Zn at 2.12 Å (4 O), In at 2.13 Å (6 O)", "moved_from_there_Å": 0.36, "initial-state_shift_in_r²SCAN_eV": -0.3, "of_which_the_change_from_the_perfect_film_eV": -0.37, "absorption_in_the_perfect_film": {"cross-section_in_Mb_at_every_0.5_eV_from_528_eV": {"r²SCAN, whole hole": "0.00 0.00 0.00 0.00 0.00 0.02 0.06 0.13 0.24 0.41 0.69 1.00 1.17 1.25 1.21 0.92 0.70 0.68 0.73 0.66 0.58 0.57 0.54 0.51 0.49 0.48 0.52 0.55 0.52 0.46 0.42 0.40 0.37 0.33 0.32 0.33 0.33 0.33 0.34 0.35 0.34", "r²SCAN, half a hole": "0.00 0.00 0.00 0.01 0.02 0.06 0.10 0.17 0.26 0.42 0.67 0.98 1.15 1.30 1.26 1.01 0.92 0.99 0.95 0.81 0.76 0.72 0.66 0.61 0.59 0.62 0.70 0.70 0.64 0.56 0.53 0.50 0.45 0.39 0.38 0.38 0.38 0.39 0.39 0.38 0.37", "LAK, whole hole": "0.00 0.00 0.00 0.00 0.01 0.02 0.06 0.13 0.24 0.42 0.71 1.02 1.18 1.23 1.15 0.87 0.68 0.65 0.68 0.61 0.54 0.54 0.52 0.49 0.47 0.46 0.49 0.53 0.50 0.45 0.42 0.39 0.36 0.33 0.31 0.32 0.32 0.32 0.33 0.34 0.33"}, "peaks_in_eV_(and_Mb)": {"r²SCAN, whole hole": "534.7 (1.27), 537.0 (0.73), 541.5 (0.55)", "r²SCAN, half a hole": "534.7 (1.32), 536.6 (1.00), 541.3 (0.71)", "LAK, whole hole": "534.5 (1.23), 541.5 (0.53)"}, "edge_eV": {"r²SCAN, whole hole": 532.04, "r²SCAN, half a hole": 531.94, "LAK, whole hole": 532.03}, "mean_energy_eV": {"r²SCAN, whole hole": 538.37, "r²SCAN, half a hole": 538.54, "LAK, whole hole": 538.33}}, "absorption_with_the_defect": {"cross-section_in_Mb_at_every_0.5_eV_from_528_eV": {"r²SCAN, whole hole": "0.00 0.00 0.00 0.00 0.03 0.08 0.17 0.31 0.48 0.64 0.74 0.77 0.86 0.96 0.89 0.68 0.52 0.53 0.60 0.62 0.64 0.64 0.65 0.62 0.56 0.54 0.54 0.53 0.53 0.52 0.51 0.50 0.43 0.35 0.34 0.35 0.36 0.37 0.36 0.35 0.35", "r²SCAN, half a hole": "0.00 0.00 0.01 0.03 0.07 0.12 0.20 0.34 0.53 0.73 0.84 0.83 0.92 1.04 0.97 0.74 0.65 0.68 0.71 0.76 0.76 0.75 0.76 0.71 0.67 0.66 0.64 0.65 0.67 0.69 0.67 0.58 0.47 0.43 0.43 0.43 0.43 0.41 0.40 0.40 0.41", "LAK, whole hole": "0.00 0.00 0.00 0.01 0.03 0.09 0.18 0.32 0.47 0.63 0.75 0.79 0.86 0.93 0.86 0.65 0.50 0.52 0.57 0.59 0.60 0.61 0.62 0.59 0.54 0.51 0.52 0.52 0.53 0.52 0.50 0.48 0.41 0.34 0.33 0.34 0.36 0.36 0.35 0.35 0.36"}, "peaks_in_eV_(and_Mb)": {"r²SCAN, whole hole": "534.6 (0.96), 538.9 (0.65)", "r²SCAN, half a hole": "534.6 (1.05), 537.7 (0.77), 542.6 (0.69)", "LAK, whole hole": "534.5 (0.93), 539.0 (0.62)"}, "edge_eV": {"r²SCAN, whole hole": 531.32, "r²SCAN, half a hole": 531.2, "LAK, whole hole": 531.27}, "mean_energy_eV": {"r²SCAN, whole hole": 538.55, "r²SCAN, half a hole": 538.64, "LAK, whole hole": 538.52}}, "change_from_the_perfect_film_eV": {"edge": {"r²SCAN, whole hole": -0.73, "r²SCAN, half a hole": -0.73, "LAK, whole hole": -0.76}, "mean energy": {"r²SCAN, whole hole": 0.19, "r²SCAN, half a hole": 0.1, "LAK, whole hole": 0.19}}, "run_times": ["r²SCAN ground state, with core levels and field gradients, in VASP, 2 runs (155 to 156 atoms): 571 to 590 s each on 16 vCPUs (AMD EPYC).", "r²SCAN single point with a core hole, and its absorption at that density, in VASP, 2 runs (155 to 156 atoms): 1,356 to 1,773 s each on 16 vCPUs (AMD EPYC, Intel Xeon).", "r²SCAN single point with half a core hole, and its absorption at that density, in VASP, 2 runs (155 to 156 atoms): 1,242 to 1,948 s each on 16 vCPUs (AMD EPYC).", "LAK single point with a core hole, and its absorption at that density, in VASP, 2 runs (155 to 156 atoms): 1,401 to 1,878 s each on 16 vCPUs (AMD EPYC, Intel Xeon).", "LAK ground state, with core levels and field gradients, in VASP, 2 runs (155 to 156 atoms): 744 to 974 s each on 16 vCPUs (AMD EPYC)."]}